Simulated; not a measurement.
{"material": "amorphous SiO₂/largely crystalline HfO₂ with an oxide layer of 50% B and 50% Ca, at 10.9×10¹⁴ cations/cm²", "family": "thinner and thicker dipole layers between amorphous silica and largely crystalline hafnia", "design": {"dopant": "B", "codopant": "Ca", "share": 50, "cations": 12}, "added_cations_1e14_per_cm2": {"B": 5.44, "Ca": 5.44}, "method": "Learned potentials made this structure. NEP89 quenched the two films, and PET-MAD relaxed them, and then, with every mass set to 25 u, melted the middle of the stack at 5000 K, held it at 3200 K for 4.5 ps, cooled it to 1400 K in 9 ps and then to 100 K, and relaxed it. r²SCAN at 500 eV (PAW, Γ point, dipole correction) then relaxed it for up to 12 steps, towards 0.12 eV/Å. Atoms tagged 0 stayed where the potentials put them, and those tagged 2 moved as one body. The undoped stacks' and crystalline oxides' values were calculated beforehand in the DFT code, with the same PAW files. A threshold shift is the vacuum step of a blank, which is the same stack with a layer of HfO₂, less this stack's. The blank's layer has as many cations as this one. What HSE06 adds to the blank is taken from a blank with eight. No cell was tested for whether bonds still join the silica to the hafnia.", "check_against_measurements": "At this dose the method failed its check. With La, Al and Y, mean shifts from the blank were 0.37 V off, where predicting no shift gives 0.29, though the three came out in the measured order. From the stack with no layer, which wasn't the check's zero, they were 0.20 V off. The measured values were interpolated or scaled from other doses, and the other elements and quantities are unchecked at this one. No measured shift was compared for B. No measured shift was compared for Ca.", "limits": "There is no silicon channel, gate metal or fixed charge, and the layer was put at the interface by hand. The potentials have no explicit long-range electrostatics. PET-MAD's energies favour large dipoles more than r²SCAN's do, so it probably exaggerates differences between layers. The slab's free faces can set its gap. The melt's height is fixed by an assumed volume for each oxide, which the added thickness mostly repeats.", "note": "This is one small glass. Its step scatters from glass to glass by 0.6 to 1.2 V, depending on the layer, so only the mean of many is a prediction. A state's shares are as the DFT code divides it among the atoms, and another division would give other shares.", "zero_of_the_shifts": "The blank only adds HfO₂ to HfO₂, which should shift nothing, yet its vacuum step lies 0.41 ± 0.05 V from that of the stack with no layer, for an unknown cause. So the zero of these shifts is unsure by about that much, and those from the blank were mostly more negative than the measured ones.", "threshold_shift_of_all_cells_V": {"mean": -0.853, "standard_error": 0.074, "cells": 128, "mean_from_the_stack_with_no_layer": -0.443}, "r2SCAN": {"vacuum_step_hafnia_less_silica_eV": -1.425, "slab_gap_eV": 3.972, "highest_filled_state_shares": {"O": 0.94, "Si": 0.04, "Hf": 0.0, "B": 0.0, "Ca": 0.02}, "lowest_empty_state_shares": {"O": 0.4, "Si": 0.0, "Hf": 0.6, "B": 0.0, "Ca": 0.0}, "threshold_shift_V": -0.262, "largest_force_left_eV_per_angstrom": 0.09, "dopants": {"B": {"effective_coordination_number": 2.96, "oxygen_bond_angstrom": 1.369, "share_of_its_oxygens_on_Si": 0.31, "share_of_its_oxygens_on_Hf": 0.31}, "Ca": {"effective_coordination_number": 5.04, "oxygen_bond_angstrom": 2.338, "share_of_its_oxygens_on_Si": 0.22, "share_of_its_oxygens_on_Hf": 0.52}}, "Si_O_Si_bridges": 44, "oxygens_on_one_Si": 8, "O_O_bonds": 0}, "structure_from_the_learned_potentials": {"cell_angstrom": [10.5, 10.5, 30.0], "elements": "O O O O O Si O Si O O O O Si O Si O Si O Si O O O O Si O Si Si Si O Si O O O Si O Si Si O Si Si O O Si O O Si O Si O O O O O O O Si Si O O O O Si O O O O O O Si O O Si O Hf O O O O Hf Hf O O Hf O O Hf O O Hf O Hf O O O O O Hf O Hf O O O O O O O Hf O O O Hf Hf Hf O O Hf O Hf Hf O O O Hf Hf Hf O O O O O O Hf Hf Hf O O Hf O O O O O O Hf O O B O O O O Ca O B O B O Ca O Ca B Ca O B O O B Ca O O Ca", "tags": "000101110101011001100000000101101110000000101101110011000101111110111101122221211211221121212222121122221221211221121212221111222112111211111212111111111111111111111111111", "positions_angstrom": [[1.98, 3.914, 8.057], [7.871, 2.614, 8.175], [5.545, 5.747, 6.679], [4.477, 7.624, 9.885], [4.013, 0.08, 6.099], [10.264, 0.792, 11.222], [3.572, 4.979, 10.712], [0.177, 5.344, 11.748], [9.98, 6.447, 5.297], [5.998, 0.81, 15.14], [4.756, 4.007, 8.447], [5.337, 0.646, 11.921], [0.583, 4.335, 8.787], [6.467, 9.184, 10.576], [3.558, 8.227, 11.074], [0.914, 9.46, 9.036], [7.845, 2.907, 6.56], [7.783, 9.459, 15.781], [2.018, 0.007, 9.617], [8.814, 4.104, 6.039], [8.344, 1.584, 5.724], [6.611, 7.559, 8.356], [1.002, 4.284, 5.643], [5.262, 9.753, 6.715], [1.362, 9.98, 6.523], [8.335, 0.04, 6.247], [10.143, 5.045, 6.138], [6.401, 9.729, 14.974], [5.351, 8.254, 6.092], [6.147, 3.93, 12.64], [9.122, 0.862, 10.051], [2.798, 0.661, 8.35], [9.498, 4.52, 12.453], [5.86, 9.648, 12.032], [1.853, 2.333, 14.607], [9.176, 7.733, 5.936], [5.084, 4.227, 6.877], [10.095, 8.07, 7.232], [2.203, 3.553, 6.469], [0.196, 9.522, 7.588], [6.27, 3.27, 6.309], [4.989, 9.603, 8.302], [4.244, 1.834, 12.077], [9.394, 0.018, 7.502], [6.767, 9.442, 13.356], [4.613, 3.888, 10.092], [2.123, 1.965, 6.164], [2.934, 5.573, 12.081], [5.239, 8.7, 15.378], [5.95, 4.132, 10.988], [6.756, 10.362, 6.586], [8.835, 9.25, 5.318], [2.557, 7.123, 11.623], [4.606, 8.591, 12.293], [10.26, 2.956, 8.959], [2.582, 0.539, 6.751], [6.294, 7.138, 6.809], [2.949, 9.634, 10.602], [7.734, 7.048, 6.128], [3.588, 5.63, 13.526], [8.324, 3.242, 10.595], [8.775, 3.128, 12.136], [7.429, 2.918, 12.966], [1.554, 4.752, 12.391], [1.203, 1.076, 10.516], [10.331, 5.324, 7.74], [4.024, 2.417, 10.557], [0.47, 5.151, 10.168], [8.857, 2.345, 9.398], [4.827, 3.013, 13.019], [3.7, 4.014, 6.061], [5.696, 8.516, 9.291], [1.294, 4.834, 17.227], [1.888, 7.367, 23.175], [5.386, 0.684, 24.703], [0.138, 0.998, 22.876], [5.385, 3.492, 24.641], [1.713, 4.792, 20.2], [8.889, 2.117, 23.17], [8.74, 1.109, 19.268], [8.894, 4.844, 20.719], [1.886, 0.685, 24.698], [5.442, 1.509, 18.95], [7.132, 7.621, 19.065], [5.39, 8.745, 24.649], [5.389, 7.368, 23.179], [2.142, 0.421, 17.458], [1.63, 9.884, 20.26], [3.639, 10.033, 24.274], [1.971, 7.509, 21.062], [0.14, 10.035, 24.272], [6.914, 5.096, 18.923], [3.638, 0.999, 22.883], [8.888, 5.932, 24.7], [5.383, 5.931, 24.702], [7.142, 8.776, 22.698], [3.553, 3.859, 20.504], [0.138, 6.251, 22.881], [2.157, 1.084, 19.256], [5.406, 7.902, 21.016], [1.886, 5.931, 24.696], [3.638, 6.252, 22.88], [1.884, 3.492, 24.635], [7.137, 6.252, 22.887], [0.186, 1.864, 19.158], [3.631, 3.521, 22.685], [0.135, 4.781, 24.265], [6.837, 0.143, 19.765], [0.138, 8.772, 22.694], [7.298, 2.569, 19.011], [0.095, 3.566, 20.482], [3.634, 4.781, 24.267], [5.387, 2.117, 23.174], [8.846, 2.281, 21.044], [3.621, 2.543, 18.983], [7.139, 10.034, 24.279], [5.408, 2.465, 20.937], [1.887, 2.116, 23.167], [7.333, 8.897, 20.562], [1.891, 8.743, 24.644], [8.887, 3.493, 24.639], [0.133, 3.522, 22.682], [2.113, 6.271, 18.504], [5.408, 6.399, 19.474], [0.195, 8.477, 20.558], [9.224, 9.837, 20.088], [7.136, 3.526, 22.688], [7.138, 1.002, 22.889], [8.89, 8.744, 24.652], [5.838, 2.452, 16.947], [4.034, 0.114, 19.79], [7.136, 4.782, 24.272], [7.115, 3.823, 20.614], [3.491, 8.896, 20.596], [8.881, 7.543, 21.061], [8.893, 0.686, 24.7], [8.763, 6.171, 18.998], [1.938, 2.395, 21.052], [3.868, 5.23, 18.837], [2.147, 7.356, 16.911], [0.173, 7.167, 19.005], [3.647, 8.775, 22.693], [9.926, 4.322, 18.608], [8.889, 7.371, 23.18], [3.804, 7.776, 18.965], [5.34, 5.058, 20.953], [1.983, 1.343, 13.741], [10.357, 9.9, 12.042], [6.418, 5.254, 13.434], [1.125, 0.213, 13.943], [9.876, 1.939, 12.311], [3.557, 9.163, 16.944], [8.76, 6.078, 17.091], [0.22, 7.184, 13.466], [2.906, 1.214, 12.73], [8.743, 10.094, 16.556], [9.998, 9.642, 16.56], [7.777, 3.821, 16.92], [0.381, 6.262, 14.413], [1.808, 4.59, 14.859], [0.098, 4.156, 17.375], [0.499, 1.214, 16.18], [10.066, 3.358, 16.433], [0.466, 9.712, 13.255], [5.183, 0.28, 17.32], [0.375, 8.513, 13.888], [5.663, 1.219, 16.416], [10.425, 7.475, 16.269], [10.442, 6.899, 12.142], [8.472, 0.758, 17.283], [5.274, 6.954, 13.959]]}, "structure_after_r2SCAN": {"cell_angstrom": [10.5, 10.5, 30.0], "elements": "O O O O O Si O Si O O O O Si O Si O Si O Si O O O O Si O Si Si Si O Si O O O Si O Si Si O Si Si O O Si O O Si O Si O O O O O O O Si Si O O O O Si O O O O O O Si O O Si O Hf O O O O Hf Hf O O Hf O O Hf O O Hf O Hf O O O O O Hf O Hf O O O O O O O Hf O O O Hf Hf Hf O O Hf O Hf Hf O O O Hf Hf Hf O O O O O O Hf Hf Hf O O Hf O O O O O O Hf O O B O O O O Ca O B O B O Ca O Ca B Ca O B O O B Ca O O Ca", "tags": "000101110101011001100000000101101110000000101101110011000101111110111101122221211211221121212222121122221221211221121212221111222112111211111212111111111111111111111111111", "positions_angstrom": [[1.98, 3.914, 8.057], [7.871, 2.614, 8.175], [5.545, 5.747, 6.679], [4.516, 7.654, 9.923], [4.013, 0.08, 6.099], [10.262, 0.877, 11.208], [3.526, 5.018, 10.634], [0.18, 5.434, 11.711], [9.98, 6.447, 5.297], [6.255, 0.942, 14.961], [4.756, 4.007, 8.447], [5.477, 0.706, 11.875], [0.583, 4.335, 8.787], [6.531, 9.208, 10.53], [3.613, 8.298, 11.097], [0.914, 9.46, 9.036], [7.845, 2.907, 6.56], [8.09, 9.692, 15.656], [2.014, 0.016, 9.616], [8.814, 4.104, 6.039], [8.344, 1.584, 5.724], [6.611, 7.559, 8.356], [1.002, 4.284, 5.643], [5.262, 9.753, 6.715], [1.362, 9.98, 6.523], [8.335, 0.04, 6.247], [10.143, 5.045, 6.138], [6.686, 9.86, 14.866], [5.351, 8.254, 6.092], [6.155, 4.014, 12.686], [9.093, 0.912, 10.07], [2.798, 0.661, 8.35], [9.477, 4.644, 12.414], [5.973, 9.7, 11.989], [1.995, 2.422, 14.461], [9.176, 7.733, 5.936], [5.084, 4.227, 6.877], [10.095, 8.07, 7.232], [2.203, 3.553, 6.469], [0.196, 9.522, 7.588], [6.27, 3.27, 6.309], [4.989, 9.603, 8.302], [4.356, 1.86, 12.056], [9.394, 0.018, 7.502], [6.964, 9.508, 13.25], [4.635, 3.954, 10.094], [2.123, 1.965, 6.164], [2.953, 5.635, 12.019], [5.554, 8.827, 15.338], [5.928, 4.299, 11.044], [6.756, 10.362, 6.586], [8.835, 9.25, 5.318], [2.596, 7.202, 11.631], [4.686, 8.682, 12.3], [10.26, 2.956, 8.959], [2.582, 0.539, 6.751], [6.294, 7.138, 6.809], [2.97, 9.678, 10.603], [7.734, 7.048, 6.128], [3.659, 5.654, 13.436], [8.3, 3.329, 10.561], [8.782, 3.239, 12.092], [7.459, 3.013, 12.946], [1.559, 4.842, 12.346], [1.205, 1.104, 10.497], [10.331, 5.324, 7.74], [4.12, 2.465, 10.554], [0.466, 5.183, 10.143], [8.843, 2.384, 9.402], [4.877, 3.038, 13.032], [3.7, 4.014, 6.061], [5.72, 8.53, 9.286], [1.672, 5.128, 17.094], [2.301, 7.701, 22.983], [5.798, 1.018, 24.511], [0.55, 1.331, 22.684], [5.797, 3.825, 24.448], [2.098, 5.104, 20.013], [9.301, 2.45, 22.978], [9.121, 1.42, 19.086], [9.283, 5.162, 20.556], [2.298, 1.018, 24.506], [5.836, 1.799, 18.754], [7.539, 7.933, 18.889], [5.802, 9.078, 24.457], [5.802, 7.702, 22.987], [2.51, 0.729, 17.296], [2.031, 10.194, 20.067], [4.051, 10.366, 24.082], [2.372, 7.826, 20.864], [0.552, 10.368, 24.08], [7.304, 5.401, 18.741], [4.05, 1.332, 22.69], [9.301, 6.265, 24.508], [5.796, 6.264, 24.51], [7.554, 9.11, 22.505], [3.961, 4.169, 20.314], [0.55, 6.584, 22.688], [2.557, 1.4, 19.081], [5.813, 8.221, 20.824], [2.299, 6.264, 24.504], [4.05, 6.585, 22.688], [2.297, 3.825, 24.443], [7.55, 6.586, 22.695], [0.576, 2.166, 18.958], [4.044, 3.854, 22.493], [0.548, 5.114, 24.073], [7.238, 0.462, 19.602], [0.55, 9.105, 22.502], [7.686, 2.884, 18.808], [0.488, 3.876, 20.295], [4.046, 5.115, 24.074], [5.799, 2.45, 22.981], [9.245, 2.591, 20.846], [4.031, 2.86, 18.79], [7.552, 10.368, 24.086], [5.808, 2.79, 20.743], [2.299, 2.45, 22.975], [7.743, 9.212, 20.373], [2.304, 9.076, 24.452], [9.299, 3.826, 24.447], [0.545, 3.856, 22.49], [2.507, 6.586, 18.344], [5.812, 6.719, 19.3], [0.596, 8.796, 20.366], [9.618, 10.14, 19.87], [7.548, 3.859, 22.495], [7.55, 1.335, 22.697], [9.302, 9.077, 24.46], [6.214, 2.672, 16.713], [4.423, 0.444, 19.641], [7.548, 5.115, 24.079], [7.509, 4.133, 20.424], [3.893, 9.215, 20.41], [9.289, 7.864, 20.872], [9.305, 1.019, 24.508], [9.151, 6.478, 18.832], [2.339, 2.719, 20.857], [4.268, 5.545, 18.692], [2.514, 7.651, 16.741], [0.565, 7.472, 18.82], [4.059, 9.108, 22.501], [10.288, 4.615, 18.446], [9.302, 7.704, 22.988], [4.193, 8.089, 18.782], [5.751, 5.388, 20.78], [2.097, 1.389, 13.648], [10.327, 10.003, 12.053], [6.436, 5.29, 13.564], [1.195, 0.312, 13.874], [9.911, 2.074, 12.254], [3.885, 9.455, 16.79], [9.121, 6.361, 16.934], [0.289, 7.273, 13.387], [3.034, 1.176, 12.668], [9.054, 10.335, 16.418], [10.301, 9.864, 16.465], [8.122, 4.143, 16.728], [0.458, 6.353, 14.327], [1.861, 4.64, 14.733], [0.475, 4.462, 17.23], [0.75, 1.444, 16.137], [10.456, 3.672, 16.269], [0.517, 9.814, 13.216], [5.544, 0.517, 17.184], [0.501, 8.595, 13.817], [6.002, 1.425, 16.23], [10.783, 7.723, 16.123], [10.466, 7.001, 12.071], [8.823, 1.044, 17.093], [5.291, 7.023, 14.006]]}, "run_times": ["melt and quench of 2 cells with the learned potential PET-MAD, 64 runs (171 atoms): 2,069 to 6,524 s each on 4 vCPUs (AMD EPYC, Intel Xeon).", "r²SCAN relaxation, 128 runs (171 atoms): 123 to 849 s each on 16 vCPUs (AMD EPYC, Intel Xeon).", "HSE06 single point, 4 runs (171 atoms): 473 to 707 s each on 16 vCPUs (AMD EPYC)."]}